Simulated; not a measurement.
{"step": "Mo(CH3C(CH2)(CH3)N)((CH3)3CN)(N(CH3)2)2* → Mo((CH3)3CN)(N(CH3)2)2* + CH3C(CH2)(CH3)N*", "face": "Mo(110)", "about": "Part of a network of reactions for the thermal atomic layer deposition of Mo on itself. The slab was cut from the crystal at rev-vdW-DF2's lattice (a = 3.149 Å), and is 6.7 Å thick, with its lowest 50% of atoms held. In rev-vdW-DF2's tests of this slab with Cl, CO and an adatom, a finer k-mesh than the energies' moved an energy of adsorption by up to 0.03 eV (1.5%), a wider cell (where the site was the same) by 0.02 eV (0.8%), and more held layers by 0.02 eV (0.9%), where the percentages are of those energies' mean size. ", "method": "Plane-wave PAW DFT in our DFT code. rev-vdW-DF2 made the structures and vibrations, from starts that learned potentials proposed, and r²SCAN+rVV10, optB88-vdW and RPBE are single points on those structures. optB88-vdW is close kin to rev-vdW-DF2, so their agreement shows little, and RPBE has no dispersion, so it binds large fragments too weakly. A star marks what is adsorbed. Each fragment is alone in its cell on a clean face, where a film that grows is crowded and rough. Energies are electronic, with no zero-point energy unless they say so. The slab is Mo100, with its lowest 50 atoms held, in a cell of 1.75 nm² by 25 Å, with a dipole correction. Its k-mesh is 2×2 shifted for structures and 3×3 for energies, which are extrapolated from a Gaussian smearing of 0.2 eV. Each energy had a search for lower electronic states. rev-vdW-DF2's also tested for a magnet, and the other methods have spin only where it found one. Wavenumbers are with the slab held still, so by the reduced mass the stretch of a bond to one of its atoms is too low, by up to about half where that atom is much the lighter. Reactants and products are each at their lowest found, and apart, from runs that aren't among those timed here. Atoms count as bonded within 1.22 times the sum of their covalent radii plus 0.1 Å, and hollows of different stacking aren't told apart.", "search": "The learned potential PET-MAD began 36 scans and 80 guesses with the bonds half made, and refined the lowest, which it also tried at 24 other places. Another learned potential climbed from 32 copies of the lowest tops. DFT tried 1 of the lowest paths, and a lower one may exist. Moves between sites and conformers are taken to be faster than the step. One calculator jumped between all these structures, which is the likely cause of any warning on its trajectory's energy.", "known_errors": ["Against 15 barriers of small molecules on Ru, Rh, Ir and NiAl, derived from measurements (three are those of functionals that match molecular beams, one of them RPBE), the mean absolute error was 0.41 eV (46% of the mean size) in rev-vdW-DF2, 0.50 (55%) in r²SCAN+rVV10, 0.35 (39%) in optB88-vdW and 0.16 (18%) in RPBE. On average rev-vdW-DF2 put the 7 from the gas 0.56 eV (77%) too low, the 5 splittings on the surface 0.29 eV (31%) too low and the 3 recombinations 0.28 eV (22%) too high. In rev-vdW-DF2, 29 differences between them of over 0.2 eV (0.87 on average) were 58% off, and 86% had the right sign. So rev-vdW-DF2 missed our pass mark (0.2 eV and 25%, with differences under 50% off and 85% right in sign). RPBE met it. Trends between faces are barely tested. No measured case had a halogen, a precursor or a large ligand, or was on Mo or a silicide.", "In all 26 whole reactions that were checked against tabulated enthalpies (of metal halides, carbonyls and RuO₄), all four methods put the way from the gaseous precursor to the film too far uphill, by a mean 1.6 to 1.9 eV a molecule (47% to 57% of the mean size). Their spread doesn't show this error, and how it's shared among the steps is unknown.", "A random 162 steps were searched again on PET-MAD alone, about three times as hard and from another seed. In rev-vdW-DF2 its top was over 0.1 eV lower (about 14% of a typical barrier) in 24, and that much higher in 11. Only 10 of the lower ones were converged saddles that lead to the products, and those were at most 0.5 eV lower.", "As a test of the program alone, VASP made r²SCAN+rVV10 single points on the same structures for 1099 steps of smaller fragments without spin. Its barriers differed from our DFT code's by a mean 0.004 eV (0.6% of their mean size), and by at most 0.03."], "outcome": "On the lowest proposed path DFT couldn't converge this step's saddle, so the barrier is only an estimate, which may be too high or too low. The top is no stationary point: DFT relaxed it with its reacting coordinates held where PET-MAD's path was highest, and with springs on any other bond within the adsorbate that was about to part. ", "reaction_energy_eV": {"rev-vdW-DF2": -1.55, "r²SCAN+rVV10": -1.62, "optB88-vdW": -1.57, "RPBE": -2.29, "range": "0.74 eV, 42% of their mean size (0.07 eV without RPBE)", "signs": "agree"}, "in_rev-vdW-DF2": {"apart": {"Mo(CH3C(CH2)(CH3)N)((CH3)3CN)(N(CH3)2)2*": "Mo to 4 Mo; C to 3 Mo; H to 1 Mo; C to 1 Mo; N to 3 Mo; N to 2 Mo; N to 1 Mo", "Mo((CH3)3CN)(N(CH3)2)2*": "Mo to 4 Mo; C to 1 Mo; N to 2 Mo; N to 1 Mo", "CH3C(CH2)(CH3)N*": "C to 2 Mo; H to 1 Mo; N to 3 Mo"}, "at_the_top": {"bonds_to_the_slab_Å": {"Mo1–Mo(s)": [2.57, 2.6, 2.9, 3.41], "C2–Mo(s)": [2.32, 2.49], "N14–Mo(s)": [2.1, 2.12, 2.23], "N28–Mo(s)": [2.21, 2.22], "N42–Mo(s)": [2.26]}, "own_bonds_Å": {"C2–H3": 1.14, "C2–C5": 1.55, "C5–C6": 1.53, "C5–C10": 1.54, "C5–N14": 1.51, "C15–C19": 1.54, "C19–C20": 1.54, "C19–C24": 1.53, "Mo1–N28": 2.06, "C19–N28": 1.51, "Mo1–N33": 2.01, "C29–N33": 1.45, "N33–C34": 1.46, "Mo1–N42": 2.12, "C38–N42": 1.47, "N42–C43": 1.47}, "bader_charge_e": -2.17, "bader_charges_e": {"Mo1": 1.14, "C2": -0.46, "C5": 0.33, "C6": 0.02, "C10": -0.01, "N14": -1.2, "C15": 0.0, "C19": 0.33, "C20": 0.01, "C24": -0.01, "N28": -1.2, "C29": 0.33, "N33": -1.06, "C34": 0.32, "C38": 0.3, "N42": -1.08, "C43": 0.28}, "work_function_eV": {"clean": 4.84, "with_it": 3.48}, "d_band_centre_of_the_bonded_atoms_when_clean_eV": -0.2, "largest_move_of_a_slab_atom_Å": 0.22}}, "notes": ["Whatever has over nine atoms other than H is in a wider cell than the rest. Each energy is taken against its own cell's clean slab."], "run_times": ["a search for a fragment's poses with the learned potential PET-MAD (146 atoms): 626 s on 16 vCPUs (AMD EPYC).", "a search for a step's saddles with the learned potential PET-MAD, 2 runs (146 atoms): 1,998 to 3,330 s each on 16 vCPUs (AMD EPYC).", "rev-vdW-DF2 search for a saddle and its ends in our DFT code, with the learned potential PET-MAD choosing the steps, 2 runs (146 atoms): 1,732 to 10,691 s each on 16 vCPUs (AMD EPYC).", "rev-vdW-DF2 relaxation of a slab in our DFT code (100 atoms): 112 s on 16 vCPUs (AMD EPYC).", "rev-vdW-DF2 single point on a slab in our DFT code, with a search for lower electronic states, 3 runs (100 to 146 atoms): 64 to 899 s each on 16 vCPUs (AMD EPYC).", "r²SCAN+rVV10 single point on a slab in our DFT code, with a search for lower electronic states, 2 runs (100 to 146 atoms): 253 to 467 s each on 16 vCPUs (AMD EPYC).", "optB88-vdW single point on a slab in our DFT code, with a search for lower electronic states, 2 runs (100 to 146 atoms): 78 to 163 s each on 16 vCPUs (AMD EPYC).", "RPBE single point on a slab in our DFT code, with a search for lower electronic states, 2 runs (100 to 146 atoms): 63 to 124 s each on 16 vCPUs (AMD EPYC).", "searches for saddles and their ends with a learned potential, and not DFT (146 atoms): 50 s on one shared H100.", "rev-vdW-DF2 force constants of an adsorbate by finite differences in our DFT code, 8 runs (146 atoms): 1,273 to 2,262 s each on 16 vCPUs (AMD EPYC)."]}